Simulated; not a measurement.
{"formula": "Ba2ZnGeO", "space_group": "P2_1/m", "property": "spin–orbit splittings at the band edges", "method": {"name": "r²SCAN with spin–orbit coupling", "program": "dft", "known_error": "In our tests on 11 semiconductors with no atom heavier than tellurium, r²SCAN's split-off energies were typically 5% under the measured ones (in Carrier and Wei, arXiv:cond-mat/0403409), while its gaps are usually too narrow, and its spin splittings have had only one test against measurement (Sakano et al., arXiv:1205.3005)."}, "notes": ["The bands, and so the gap, were made self-consistent with spin–orbit coupling, with no atom moved.", "The crystal has an inversion, which with time reversal keeps every level twofold, so no band's spins are split.", "Coordinates of k are in the reciprocal axes of the conventional cell.", "The remaining notes are on the crystal's structure and ground state.", "The gap of an oxide of Zn, Cd, In or tetravalent Sn in r²SCAN+rVV10 is often half the real one."], "values": {"r²SCAN_gap_without_the_coupling_eV": 0.35, "r²SCAN_gap_with_the_coupling_eV": 0.35, "valence_top_at": "Γ", "conduction_bottom_at": "near k = (0.5, 0.46, −0.5)", "valence_spin_splitting_meV": 0, "valence_spin_splitting_coefficient_α_eV_Å": 0, "conduction_spin_splitting_meV": 0, "conduction_spin_splitting_coefficient_α_eV_Å": 0}, "structure": {"cell": {"a": 7.112, "b": 4.268, "c": 8.942, "beta": 108.22}, "sites": [["Ba", "2e", 0.1951, 0.25, 0.3864], ["Ba", "2e", 0.2118, 0.25, 0.9636], ["Zn", "2e", 0.5296, 0.25, 0.7511], ["Ge", "2e", 0.653, 0.25, 0.2947], ["O", "2e", 0.8272, 0.25, 0.8352]], "relaxed_in": "r²SCAN+rVV10", "starting_structure": "a calculated one from the Alexandria database"}, "ground_state": {"method": "r²SCAN+rVV10", "program": "dft", "energy_above_hull_meV_per_atom": 92, "magnetic_order": "none"}, "notes_on_the_results": {"notes": ["Without the coupling, neither edge is a threefold level that lies clear of the other bands, so no split-off energy is given."]}, "run_times": {"this_property": ["r²SCAN single point, 2 runs (10 atoms): 7 s (36 k-points) and 14 s (144 k-points) on 4 vCPUs (AMD EPYC).", "r²SCAN single point with band energies (10 atoms, 96 k-points, bands at 160 k-points): 11 s on 16 vCPUs (AMD EPYC).", "r²SCAN single point with band energies, 2 runs (10 atoms, 96 k-points): 13 s (bands at 8 k-points) and 14 s (bands at 19 k-points) on 4 vCPUs (AMD EPYC).", "r²SCAN+SOC single point with band energies (10 atoms, 60 k-points, with a search for the band edges over many further k-points): 14 s on 16 vCPUs (AMD EPYC).", "Together these used 9.9 vCPU-minutes."]}}